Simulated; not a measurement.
{"formula": "K3GdF6", "space_group": "P2_1/c", "property": "the optical frequencies, with the atoms that move in each", "method": {"name": "lattice dynamics at Γ, starting from the crystal as relaxed in B3LYP", "program": "our DFT code", "as_run": ["Our DFT code calculated the vibrations at Γ by perturbation theory in B3LYP, for the relaxed crystal, in its magnetic order. The force constants come from a coarser k-mesh than usual, on which soft polar vibrations come out too soft."], "in_general": "The harmonic frequencies at the zone centre of the primitive cell are calculated in the ground state's own method and magnetic order, for a metal or an insulator. They leave out the longitudinal shift, anharmonicity and the rest of the zone, so they can't show that a crystal is stable. Against 15 or more crystals' measurements, r²SCAN's and HSE06's highest frequency was typically 2 or 3% off, more if soft. Our DFT code gives the force constants, or VASP the forces on displaced atoms, from which our own scripts take them. The scripts impose the crystal's symmetry and the acoustic sum rule, and find the modes."}, "notes": ["Our DFT code calculated the vibrations at Γ by perturbation theory in B3LYP, for the relaxed crystal, in its magnetic order. The force constants come from a coarser k-mesh than usual, on which soft polar vibrations come out too soft."], "caution": "Some of these results are doubtful; see the notes after them.", "structure": {"cell": {"a": 6.421, "b": 6.681, "c": 11.123, "beta": 123.96}, "sites": [["K", "2a", 0, 0, 0], ["K", "4e", 0.2223, 0.0507, 0.7413], ["Gd", "2d", 0.5, 0, 0.5], ["F", "4e", 0.1672, 0.179, 0.4493], ["F", "4e", 0.2469, 0.7312, 0.4193], ["F", "4e", 0.3989, 0.069, 0.2762]], "relaxed_in": "B3LYP", "starting_structure": "a calculated one from the Materials Project"}, "values": {"lowest_optical_vibration_at_Γ_in_cm⁻¹": null, "highest_vibration_at_Γ_without_the_longitudinal_shift_in_cm⁻¹": null}, "notes_on_the_results": {"notes": ["This tool's values are printed only as calculated, and are too unsure to count as results. It has a soft vibration that may be polar, which may need a finer k-mesh than is used for a cell of this size.", "Optical vibrations at Γ in cm⁻¹, each with the element that has the largest share of its kinetic energy: 17 (58% F), 27 (48% F), 29 (63% F), 51 (82% F), 66 (57% Gd), 67 (80% F), 68 (46% Gd), 74 (75% K), 88 (66% F), 90 (67% K), 93 (63% F), 95 (78% K), 99 (92% K), 99 (48% K), 101 (73% F), 103 (71% K), 107 (75% K), 115 (49% F), 118 (87% K), 126 (76% F), 128 (50% K), 134 (57% K), 136 (70% K), 139 (70% K), 142 (53% F), 143 (65% K), 146 (53% K), 149 (61% F), 150 (51% F), 154 (43% K), 154 (43% F), 159 (68% K), 173 (73% F), 173 (82% F), 181 (61% F), 183 (92% F), 194 (54% F), 200 (99% F), 203 (55% F), 208 (72% F), 209 (87% F), 209 (100% F), 212 (95% F), 223 (78% F), 232 (99% F), 330 (86% F), 335 (84% F), 337 (84% F), 342 (100% F), 351 (82% F), 353 (100% F), 354 (100% F), 358 (84% F), 368 (81% F), 377 (99% F), 444 (100% F), 446 (100% F). In a polar crystal these are the transverse frequencies.", "The lowest frequency is too near zero to tell whether the crystal would distort, since for such a vibration a real one under 20 cm⁻¹ can't be told from an imaginary one.", "Each element's frequency in cm⁻¹, if one of its atoms moved in every primitive cell, all in step, with the other atoms held, as a root mean square over sites and directions: K 127, Gd 168 and F 241. The root mean square of all the frequencies at Γ, with the three acoustic ones as zero, is 206 cm⁻¹."]}, "run_times": {"this_calculation": ["Our DFT code, B3LYP DFPT Γ-point phonons with their ground state (20 atoms, 12 k-points, spin-polarised): 30 min on 32 vCPUs (AMD EPYC)."]}}